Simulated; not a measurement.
{"film": "amorphous Ga–Zn oxide (Ga:Zn = 5:1)", "defect": "a proton", "series": "Protons in whole cells of amorphous In–Ga–Zn oxides, from film to film", "method": "Plane-wave PAW DFT in our DFT code, at the one k-point (¼, ¼, ¼) and at the film's own fixed lattice. r²SCAN found the structures, with the middle of a smooth cutoff at 330 eV in the searches and then at 540 eV. HSE06, DD-PBE0 and HISS are single points at those structures, at 510 eV. DD-PBE0 has 1/ε∞ = 0.309 of exact exchange, by the film's calculated ε∞, and HISS is a double range-separated hybrid. An even number of electrons was relaxed without spin, and then tested for a lower magnetic state in r²SCAN, but not in the hybrids. \"HSE06, relaxed\" has each structure converged again in HSE06. The search alone was at the k-point (½, ½, ½). A site is named by the metals about its O in the perfect film. The proton was relaxed from three starts on every O, and from more on the lower ones, with no anneal of the film. The hydride was relaxed in holes throughout the cell, and again about the lowest. A minimum or a hop wasn't kept if its atoms that move over 0.5 Å are 20 or more, and form a chain across the cell, and so join their own images. A glass can relax for good when it's disturbed. So at low or limiting minima the defect was undone and the film relaxed, and any gain of over 0.05 eV was added back there, and at each minimum that is nearer to that film than to the first. That test can miss a gain, so a low site may still owe some of its depth to one. It can also find a gain that a form hadn't taken, which puts that form too high. H⁻ was also searched at a few single sites of the same cell, at (¼, ¼, ¼) and with its hops. The lowest of those forms count too where, after tests for a chain and for a gain, they lie clearly under the others in r²SCAN or in a hybrid's single point. At −1, H was also searched throughout the cell as a hydroxyl beside two electrons that metals trap, mostly by drawing two metals together as the O between them made way. That search was at (¼, ¼, ¼), and passed over any form whose undoing left the glass itself lower. Each such form has its own correction for images. It had no hops, so how fast it arises is unknown. Hops between those minima were then tried in rounds, the likeliest to carry the flow first, by nudged elastic bands or from guessed saddles, and each saddle was converged and relaxed down both sides. It gets the lesser of their gains, and lies no lower than either. A converged elastic band also joins its own ends, at its top, and a low one that failed to was run longer, with twice the images. A band can step over a narrow saddle or a gain, or pass through a minimum or a hop that spans the cell, and so may join its ends too low. The search paired only minima whose O lie within 3.5 Å in the perfect film, and tried at most two hops between two O. But the film can shift two O together, so a last stage also allowed pairs whose O lie further apart, and any hop that was guessed to be low. It tried those that were likely to lower the way across, in up to six rounds. The long-range barrier is the top of the lowest way that was found from a site to its own periodic image, over the cell's lowest site, without the zero-point energy. The diffusivity D is that of one defect in equilibrium on the whole periodic network, as the mean of three axes. The search aims at the lowest way in any direction, so D is often that of one channel, which repeats from cell to cell. Rates are from harmonic transition-state theory with quantum modes and no thermal expansion, times Skodje and Truhlar's tunnelling factor for a parabolic barrier. A prefactor is one saddle's rate divided by exp(−barrier/kT), so it includes the zero-point energy, which the barrier leaves out. Every method's rate has r²SCAN's prefactor, in which any other mode within 15 cm⁻¹ of zero counts as 15. The modes are the whole cell's, at the search's settings. A site's share of the time includes its vibrations' free energy, and a rate from the lowest site counts only for that site's share. Only the sites and saddles that matter most were converged at 540 eV, and have their own hybrids and modes. The rest keep the search's energies, moved as those moved on average, though a hybrid can reorder them by a few tenths of an eV. A linear fit of ours, of the hybrids' energies to interatomic distances, then picked any further minima of charge +1 that a hybrid might put under the lowest, and up to three of those were converged too. One was passed over if it lay in another relaxed film, or if its own or a neighbour's undoing showed a gain in r²SCAN, or by that fit one of over half its depth in a hybrid. No value is the fit's. It also picked saddles to converge, where their assumed heights made a hybrid's way across seem too low or too high. A step's free energy is never taken as lower than that of either end. Where unconverged minima more than halved D in that way, the weightiest were converged too. A missed hop would make D too low, and a missed deeper site too high. A real film also has rarer and deeper sites than one cell, and other defects that trap, so fewer defects should move more slowly there. A formation energy has the Fermi level at the same method's conduction edge, with the atoms at rest, counts O from ½O₂ and H from ½H₂, and has Kumagai and Oba's correction for a charge's images, as the mean over the cell's converged structures at that charge. The level is the Fermi level at which the lowest forms that were found at the two charges tie, wherever they lie in the cell. It's counted from that edge, so one in the gap is negative. D at the edge is for the Fermi level at the conduction edge, if the proton freely becomes the cell's lowest hydride or, where that was searched, its lowest hydroxyl beside two trapped electrons, which are assumed not to move. It counts H's own three modes in each. A hydride can in fact hop, which may raise it by several decades where the (+1/−1) level is in the gap, while a lower form at −1 would lower it. In, Ga and Zn count as bonded to O within 2.65, 2.35 and 2.5 Å, and to H within 2.45, 2.2 and 2.25. A bond to O is broken or made if it passes that by 0.15 Å on both sides.", "film's_making": "The film is modelled by 8 cubic, periodic and stoichiometric cells of 174 atoms, with no surface and no hydrogen of their own. A learned potential cooled each from a melt, at 10 K/ps from 1,900 to 700 K, at no pressure. r²SCAN relaxed the cells to zero pressure, though a cube keeps a shear stress of about 1 GPa, and aged them: it put a vacancy (neutral, and +2) or a proton at each O, or a hydride beside each metal atom, relaxed, undid that and relaxed again, and kept any form that was over 0.04 eV lower with no O–O or metal–metal bond. A wider search can still find lower ones. A sputtered or ALD film isn't made so, and its structure may differ.", "known_errors": "In six cells of different compositions, r²SCAN's search went on with more starts at every O and about 70% more hops, but within its limits on which minima it pairs. That moved the barrier by at most 0.04 eV (3%), and D at 300 °C by at most 0.4 of a decade. An anneal by a learned potential, of 32 ps at up to 900 K, then led to a deeper site in two, by 0.12 and 0.18 eV (9 and 15% of the barrier, and about a decade in D), or in all six, by up to 0.5, if changes that span the cell count. In 14 cells the lowest site and the two weightiest saddles were converged again in a cell eight times as large, in r²SCAN at the lower cutoff and with no new search. The heights of 27 saddles moved by 0.12 eV (root mean square; 9% of the mean barrier), and by up to 0.3, while 1 didn't converge. None of those cells was of lowered density. Some of a site's depth in a hybrid may be a gain of the film's that r²SCAN lacks. The remaining tests were of single hops in such films. At the full cutoff and with opposite finite differences, 12 hops' r²SCAN prefactors moved by 0.08 of a decade (root mean square; 20%), but the harmonic approximation itself wasn't tested. At the same structures, 31 r²SCAN barriers differed in VASP by 0.05 eV (root mean square; 6%). Against the RPA at the same structures, 36 barriers of defects with H were on average 12% lower in r²SCAN, and 7 to 8% in HSE06 and DD-PBE0, while HISS's scattered by 12%. For 24 of bare vacancies, the root mean square difference was 5% in HSE06 and DD-PBE0, 10% in r²SCAN and 14% in HISS.", "lab_check": "For H⁺ in crystalline In₂O₃, HSE06's diffusivity at 450 °C was 6 times the measured one, within our bar of 30 times, but its activation energy was 44% (0.21 eV) too high, which misses our bar of 25%. In amorphous InGaZnO₄, HSE06's diffusivity (a geometric mean of eight cells) was off from four measured ones by a factor of 12 (from the logarithms' root mean square), within the bar of 30, being about 12 times too low at 100 °C and 19 times too high at 400. Its activation energy was 54% (0.44 eV) over the slope through those four, which misses the bar of 25%, and the other methods' were 46 to 68% over. The search was widened after the first comparison, in which HSE06 had a factor of 14 and 61%. The four are from one study, by way of a later paper's figure, of films rich in H whose ratio we took to be 1:1:1, and don't lie on one line: deuterium's slope up to 200 °C is 0.89 eV, and H's from 300 °C is 1.29. In crystalline ZnO, where we set no bar as measured slopes disagree, HSE06's diffusivity at 300 °C was about 85 times two measured ones, which traps may lower. Models of films' anneals and transistors' drift that were built on like calculations have missed their tests against measurements.", "cell": {"name": "cell 2", "atoms": "Ga60 Zn12 O102", "side_Å": 12.89, "film's_density_g/cm³": 5.2, "defects_per_cm³": "5e+20"}, "search": "456 relaxations and 384 tried hops (24 of them in the last stage) gave 390 minima and 281 saddles that were kept. Of those, 7 sites and 14 tops were converged at 540 eV and kept, which in r²SCAN at 300 °C have 72% of the defect's time and 96% of the resistance. The main ones are given.", "lowest_sites": [{"site": "O 145 (Ga2Zn)", "hydrogen": [{"nearest_O_Å": 0.97, "next_O_Å": 2.13, "between_those_O_Å": 3.04, "nearest_O's_metals": "Ga at 2.03 Å (5 O), Ga at 2.09 Å (5 O), Zn at 2.09 Å (5 O)", "Bader_charge_e": 0.59}], "film's_change": {"furthest_move": "Zn by 0.20 Å"}, "over_the_lowest_eV": {"r²SCAN": 0.0, "HSE06": 0.02, "DD-PBE0": 0.06, "HISS": 0.12, "HSE06, relaxed": 0.03}, "share_of_the_defect's_time_in_r²SCAN": {"100 °C": "30%", "400 °C": "14%"}}, {"site": "O 145 (Ga2Zn)", "hydrogen": [{"nearest_O_Å": 0.985, "next_O_Å": 1.71, "between_those_O_Å": 2.63, "nearest_O's_metals": "Zn at 2.00 Å (4 O), Ga at 2.09 Å (5 O), Ga at 2.13 Å (5 O)", "Bader_charge_e": 0.63}], "film's_change": {"furthest_move": "Zn by 1.05 Å", "move_over_0.5_Å": "1 Zn and 2 O", "bonds_broken": "2 Ga–O and 2 Zn–O", "bonds_made": "2 Ga–O and 2 Zn–O"}, "over_the_lowest_eV": {"r²SCAN": 0.03, "HSE06": 0.0, "DD-PBE0": 0.0, "HISS": 0.0, "HSE06, relaxed": 0.0}, "share_of_the_defect's_time_in_r²SCAN": {"100 °C": "21%", "400 °C": "18%"}}, {"site": "O 145 (Ga2Zn)", "hydrogen": [{"nearest_O_Å": 0.989, "next_O_Å": 1.66, "between_those_O_Å": 2.59, "nearest_O's_metals": "Zn at 2.01 Å (4 O), Ga at 2.08 Å (5 O), Ga at 2.12 Å (5 O)", "Bader_charge_e": 0.63}], "film's_change": {"furthest_move": "Zn by 1.02 Å", "move_over_0.5_Å": "1 Zn and 1 O", "bonds_broken": "1 Zn–O", "bonds_made": "1 Ga–O and 1 Zn–O"}, "over_the_lowest_eV": {"r²SCAN": 0.04, "HSE06": 0.05, "DD-PBE0": 0.08, "HISS": 0.16, "HSE06, relaxed": 0.05}, "share_of_the_defect's_time_in_r²SCAN": {"100 °C": "35%", "400 °C": "25%"}}], "lowest_way_across_in_r²SCAN": {"steps": 14, "sites": "O 162 (Ga2Zn), O 101 (Ga3), O 141 (Ga2Zn), O 147 (Ga2Zn), O 82 (GaZn2), O 90 (Ga2Zn), O 162 (Ga2Zn)"}, "limiting_steps": [{"step": "the proton moves to another O, with its O–H bond whole at the top", "top": "a saddle", "sites": ["Ga2Zn", "GaZn2"], "H_moves_Å": 1.5, "film's_change": {"furthest_move": "Zn by 1.39 Å", "move_over_0.5_Å": "2 Zn", "bonds_broken": "1 Zn–O", "bonds_made": "2 Zn–O"}, "hydrogen": [{"nearest_O_Å": 1.018, "next_O_Å": 1.56, "between_those_O_Å": 2.52, "nearest_O's_metals": "Ga at 1.92 Å (4 O), Zn at 1.98 Å (4 O), Zn at 2.01 Å (4 O)", "Bader_charge_e": 0.62}], "atoms_within_3.5_Å_of_the_moving_H_xyz": "H 0.00 0.00 0.00; O -0.71 -0.63 0.37; O 1.33 0.81 0.05; Zn 0.66 -1.02 1.76; Ga 0.80 1.65 -1.48; Ga -1.71 -1.69 -0.86; Zn -1.97 0.29 1.65; Ga 0.67 2.26 1.14; O -0.34 1.28 2.42; O -0.34 0.83 -2.68; O -0.25 2.82 -0.49; O -0.65 -2.18 -2.21; O 1.74 -2.53 1.19; O -3.03 1.52 0.57", "imaginary_wavenumber_cm⁻¹": 69, "over_the_lowest_site_eV": {"r²SCAN": 0.64, "HSE06": 0.63, "DD-PBE0": 0.64, "HISS": 0.72, "HSE06, relaxed": 0.64}, "prefactor_from_r²SCAN's_lowest_site_THz": {"100 °C": 1.1, "200 °C": 0.98, "300 °C": 0.91, "400 °C": 0.86}, "share_of_the_network's_resistance_in_r²SCAN": {"100 °C": "16%", "400 °C": "52%"}}, {"step": "the proton moves to another O", "top": "a saddle", "sites": ["Ga2Zn", "Ga2Zn"], "H_moves_Å": 2.94, "film's_change": {"furthest_move": "O by 0.79 Å", "move_over_0.5_Å": "4 O and 2 Ga", "bonds_broken": "1 Ga–O and 1 Zn–O", "bonds_made": "4 Ga–O and 2 Zn–O"}, "hydrogen": [{"nearest_O_Å": 1.161, "next_O_Å": 1.31, "between_those_O_Å": 2.46, "nearest_O's_metals": "Ga at 1.84 Å (4 O), Ga at 1.86 Å (4 O)", "Bader_charge_e": 0.61}], "atoms_within_3.5_Å_of_the_moving_H_xyz": "H 0.00 0.00 0.00; O -1.07 -0.27 0.37; O 1.12 0.48 -0.46; Ga -1.81 1.32 -0.18; Ga -0.49 -1.36 1.76; O 0.99 -1.93 0.85; Ga 0.44 0.10 -2.34; Ga 1.16 2.20 0.26; O -1.08 1.55 -1.84; O -0.62 2.39 0.97; Zn 2.72 -0.95 0.76; O 1.13 -1.67 -2.45; O -0.25 -0.23 3.20; O -1.06 -0.71 -3.12; Zn -1.18 1.44 2.86", "imaginary_wavenumber_cm⁻¹": 514, "over_the_lowest_site_eV": {"r²SCAN": 0.92, "HSE06": 0.94, "DD-PBE0": 0.98, "HISS": 1.09, "HSE06, relaxed": 0.94}, "prefactor_from_r²SCAN's_lowest_site_THz": {"100 °C": 2000.0, "200 °C": 1000.0, "300 °C": 670.0, "400 °C": 500.0}, "share_of_the_network's_resistance_in_r²SCAN": {"100 °C": "48%", "400 °C": "13%"}, "sets_the_barrier_in": ["r²SCAN", "HSE06", "DD-PBE0", "HISS", "HSE06, relaxed"]}, {"step": "the proton moves to another O", "top": "a saddle", "sites": ["Ga3", "Ga2Zn"], "H_moves_Å": 0.75, "film's_change": {"furthest_move": "O by 0.85 Å", "move_over_0.5_Å": "3 O and 1 Ga", "bonds_broken": "2 Ga–O and 1 Zn–O", "bonds_made": "4 Ga–O and 1 Zn–O"}, "hydrogen": [{"nearest_O_Å": 1.218, "next_O_Å": 1.25, "between_those_O_Å": 2.46, "nearest_O's_metals": "Ga at 1.83 Å (4 O), Ga at 1.89 Å (4 O)", "Bader_charge_e": 0.61}], "atoms_within_3.5_Å_of_the_moving_H_xyz": "H 0.00 0.00 0.00; O 1.20 0.20 0.09; O -1.19 -0.33 -0.15; Ga -0.41 -1.98 0.93; Ga 1.37 1.81 -0.76; O -0.90 -0.67 2.23; Ga -0.95 -1.22 -2.01; O -0.08 -2.44 -0.93; O -0.73 0.54 -2.47; O -0.25 2.61 -0.51; Ga -2.31 0.33 1.35; Ga -1.79 1.65 -1.39; Ga 2.48 -0.83 1.01; O 1.34 -2.20 1.55; Zn 1.88 1.85 2.24", "imaginary_wavenumber_cm⁻¹": 883, "over_the_lowest_site_eV": {"r²SCAN": 0.87, "HSE06": 0.91, "DD-PBE0": 0.96, "HISS": 1.06, "HSE06, relaxed": 0.92}, "prefactor_from_r²SCAN's_lowest_site_THz": {"100 °C": 700.0, "200 °C": 320.0, "300 °C": 190.0, "400 °C": 130.0}, "share_of_the_network's_resistance_in_r²SCAN": {"100 °C": "24%", "400 °C": "13%"}}], "long-range_barrier_eV": {"r²SCAN": 0.92, "HSE06": 0.94, "DD-PBE0": 0.98, "HISS": 1.09, "HSE06, relaxed": 0.94}, "its_range_across_methods": {"eV": 0.17, "percent_of_their_mean": 17}, "that_barrier_plus_the_lowest_site's_formation_energy_eV": {"r²SCAN": 0.64, "HSE06": 0.91, "DD-PBE0": 1.45, "HISS": 1.33, "HSE06, relaxed": 0.93}, "level_(+1/−1)_between_the_lowest_forms,_with_H⁻_alone_at_−1,_from_the_conduction_edge_eV": {"r²SCAN": 0.3, "HSE06": 0.07, "DD-PBE0": -0.44, "HISS": -0.25, "HSE06, relaxed": 0.05}, "that_level_with_the_lower_of_H⁻_and_a_hydroxyl_beside_two_trapped_electrons_eV": {"r²SCAN": 0.16, "HSE06": -0.07, "DD-PBE0": -0.57, "HISS": -0.36, "HSE06, relaxed": -0.09}, "methods_agree_on_that_one's_sign": false, "diffusivity": {"100 °C": {"log10_of_D_in_cm²/s": {"r²SCAN": -12.2, "HSE06": -12.6, "DD-PBE0": -13.1, "HISS": -14.3, "HSE06, relaxed": -12.7}, "range_in_decades": 2.1, "log10_of_D_at_the_edge": {"r²SCAN": -12.2, "DD-PBE0": -28.3, "HISS": -24.0}, "proton's_over_deuteron's_in_r²SCAN": 2.5}, "200 °C": {"log10_of_D_in_cm²/s": {"r²SCAN": -10.2, "HSE06": -10.5, "DD-PBE0": -10.8, "HISS": -11.7, "HSE06, relaxed": -10.5}, "range_in_decades": 1.5, "log10_of_D_at_the_edge": {"r²SCAN": -10.2, "DD-PBE0": -22.6, "HISS": -19.2}, "proton's_over_deuteron's_in_r²SCAN": 1.8}, "300 °C": {"log10_of_D_in_cm²/s": {"r²SCAN": -9.0, "HSE06": -9.1, "DD-PBE0": -9.3, "HSE06, relaxed": -9.2}, "range_in_decades": 1.0, "log10_of_D_at_the_edge": {"r²SCAN": -9.0}, "proton's_over_deuteron's_in_r²SCAN": 1.5}, "400 °C": {"log10_of_D_in_cm²/s": {"r²SCAN": -8.2, "HSE06": -8.3, "DD-PBE0": -8.4, "HISS": -8.9, "HSE06, relaxed": -8.3}, "range_in_decades": 0.7, "log10_of_D_at_the_edge": {"r²SCAN": -8.2, "HSE06": -8.9, "DD-PBE0": -16.5, "HISS": -14.0, "HSE06, relaxed": -9.2}, "proton's_over_deuteron's_in_r²SCAN": 1.4}}, "Arrhenius_fit_of_D": {"activation_energy_eV": {"r²SCAN": 0.68, "HSE06": 0.73, "DD-PBE0": 0.78, "HISS": 0.9, "HSE06, relaxed": 0.73}, "log10_of_D0_in_cm²/s": {"r²SCAN": -3.1, "HSE06": -2.8, "DD-PBE0": -2.5, "HISS": -2.1, "HSE06, relaxed": -2.8}}, "notes": ["The defect was undone at 48 minima of charge +1, and gains of up to 0.51 eV were added back at 11 of all 390.", "At 1 of the converged sites and tops the run in relaxed HSE06 failed or moved away, so the HSE06 single point stands in, plus the others' mean change on relaxing."], "run_times": ["rough r²SCAN relaxations of a search, in our DFT code, 51 runs (174 atoms): 47 to 413 s each on 4 vCPUs (AMD EPYC, Intel Xeon).", "rough r²SCAN searches for saddles, from guesses or nudged elastic bands, with their descents, in our DFT code, 269 runs (175 atoms): 98 to 3,715 s each on 4 vCPUs (AMD EPYC, Intel Xeon).", "rough r²SCAN searches for saddles, from guesses or nudged elastic bands, with their descents, in our DFT code, 24 runs (175 atoms): 83 to 745 s each on 8 vCPUs (AMD EPYC, Intel Xeon).", "rough r²SCAN relaxations of a search, in our DFT code, 3 runs (174 atoms): 76 to 123 s each on 8 vCPUs (Intel Xeon).", "r²SCAN relaxation and single point, in our DFT code, 8 runs (175 atoms): 156 to 283 s each on 8 vCPUs (AMD EPYC, Intel Xeon).", "single points in HSE06, DD-PBE0, HISS, with the search for lower states, in our DFT code, 8 runs (175 atoms): 676 to 3,645 s each on 16 vCPUs (AMD EPYC, Intel Xeon).", "HSE06 relaxation and single point, in our DFT code, 7 runs (175 atoms): 369 to 517 s each on 16 vCPUs (AMD EPYC).", "the whole cell's rough r²SCAN force constants, by finite differences, in our DFT code, 8 runs (175 atoms): 7,641 to 19,337 s each on 4 vCPUs (AMD EPYC, Intel Xeon).", "single points in HSE06, DD-PBE0, HISS, with the search for lower states, in our DFT code, 13 runs (175 atoms): 39 to 53 s each on one H100.", "the whole cell's rough r²SCAN force constants, by finite differences, in our DFT code, 12 runs (175 atoms): 127 to 158 s each on one H100.", "HSE06 relaxation and single point, in our DFT code (175 atoms): 21 s on one H100.", "r²SCAN saddle search and single point, in our DFT code, 13 runs (175 atoms): 195 to 1,097 s each on 8 vCPUs (AMD EPYC, Intel Xeon).", "HSE06 saddle search and single point, in our DFT code, 11 runs (175 atoms): 24 to 42 s each on one H100.", "HSE06 saddle search and single point, in our DFT code (175 atoms): 769 s on 16 vCPUs (AMD EPYC).", "the molecule H₂ in each method, in our DFT code (2 atoms): 41 s on one H200."]}